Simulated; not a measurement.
{"formula": "Cs2NaScF6", "space_group": "Fm-3m", "property": "Raman spectrum", "method": {"name": "harmonic modes at Γ, from force constants, Born charges and Raman tensors by perturbation theory in r²SCAN, with Placzek's formula for a powder's areas at 532 nm and 300 K, off resonance", "program": "The DFT code, with our own scripts for the modes, their symmetries and their areas", "known_error": "In our tests on 40 insulators, half of 110 measured Raman lines were met within 1.4%, and nine in ten within 7%; the line of largest area was the one that is measured strongest in 8 of 10 crystals (whose spectra we took from memory), and no efficiency was set against a measured one."}, "notes": ["Strongest means of largest area. Widths aren't calculated, and a narrow line may stand taller.", "Only a few kinds of bond are examined in naming a mode's motion, so it may also stretch others.", "The remaining notes are on the crystal's structure and ground state.", "The gap of a halide in r²SCAN is typically 25 to 35% too narrow, by our tests."], "values": {"lines_allowed_by_symmetry": 4, "strongest_line_cm-1": 233, "strongest_line_percent_of_area": 43, "strongest_line_efficiency_1e-9_per_cm_per_sr": 19, "total_efficiency_1e-9_per_cm_per_sr": 44, "lines": [{"frequency_cm-1": 79, "symmetry": "T2g", "area_percent_of_strongest": 52, "kinetic_energy_and_motion": "Cs 100%"}, {"frequency_cm-1": 233, "symmetry": "T2g", "area_percent_of_strongest": 100, "kinetic_energy_and_motion": "F 100%; bends ScF₆ groups"}, {"frequency_cm-1": 355, "symmetry": "Eg", "area_percent_of_strongest": 20, "kinetic_energy_and_motion": "F 100%; stretches Sc–F antisymmetrically"}, {"frequency_cm-1": 481, "symmetry": "A1g", "area_percent_of_strongest": 61, "kinetic_energy_and_motion": "F 100%; stretches Sc–F symmetrically"}], "optical_modes_by_where_symmetry_allows_them": {"Raman": "A1g + Eg + 2T2g", "infrared": "4T1u", "neither Raman nor infrared": "T1g + T2u"}, "mean_electronic_permittivity": 2.29}, "structure": {"cell": {"a": 8.823}, "sites": [["Cs", "8c", 0.25, 0.25, 0.25], ["Na", "4a", 0, 0, 0], ["Sc", "4b", 0.5, 0.5, 0.5], ["F", "24e", 0.2697, 0, 0]], "relaxed_in": "r²SCAN", "starting_structure": "a calculated one from the Materials Project"}, "ground_state": {"method": "r²SCAN", "program": "dft", "energy_above_hull_meV_per_atom": 0, "magnetic_order": "none"}, "notes_on_the_results": {"notes": ["A separate calculation of its harmonic spectrum, by frozen waves, found no imaginary mode at its own wavevectors."]}, "run_times": {"this_property": ["r²SCAN DFPT Γ-point phonons, permittivity and Born charges with their ground state (10 atoms, 4×4×4 k-mesh, further k-points of its own for the field's response): 33 s on 4 vCPUs (AMD EPYC).", "r²SCAN DFPT Raman tensors and χ⁽²⁾ with their ground state (10 atoms, 3×3×3 k-mesh, further k-points of its own for the field's response): 14 s on 16 vCPUs (Intel Xeon).", "Together these used 5.9 vCPU-minutes."]}}